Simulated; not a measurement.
{"formula": "Ni2Zn5", "space_group": "P4/mbm", "property": "plasma frequency and Fermi velocity", "method": {"name": "r²SCAN", "program": "The DFT code and BoltzTraP2 26.3.1", "known_error": "In our tests on 28 metals, its plasma frequencies missed the measured ones by 13% in the median and were mostly too high, most of all in the magnets Fe and FeSn, at 1.7 and 2.6 times the measured."}, "notes": ["BoltzTraP2 interpolated the bands from 1914 irreducible k-points. The sums over the Fermi surface are at 300 K, without spin–orbit coupling. The plasma frequency is Drude's, unscreened. All electrons are taken to have one mean free path λ, which isn't calculated. Correlations that make electrons heavier are left out."], "structure": {"cell": {"a": 8.483, "c": 2.551}, "sites": [["Ni", "4g", 0.1807, 0.6807, 0], ["Zn", "2c", 0, 0.5, 0.5], ["Zn", "8j", 0.0617, 0.2071, 0.5]], "relaxed_in": "r²SCAN", "starting_structure": "a calculated one from the Alexandria database"}, "values": {"plasma_frequency_eV": 6.47, "rms_fermi_velocity_1e5_m_per_s": 7.61, "resistivity_times_mean_free_path_1e-16_ohm_m2": 9.57, "lowest_plasma_frequency_eV": 5.55, "highest_plasma_frequency_eV": 6.88, "resistivity_times_mean_free_path_along_best_axis_1e-16_ohm_m2": 8.7, "resistivity_times_mean_free_path_along_worst_axis_1e-16_ohm_m2": 12.0}, "ground_state": {"method": "r²SCAN", "program": "dft", "energy_above_hull_meV_per_atom": 43, "magnetic_order": "none"}, "notes_on_the_results": {"notes": ["The plasma frequency is 6.88 eV in the ab plane and 5.55 along c, with a root mean square of 6.47. On their own k-mesh, these sums have 0.36 states per eV and atom at the Fermi level.", "The resistivity times λ is 8.70 × 10⁻¹⁶ Ω m² in the ab plane and 12.0 along c, with a harmonic mean of 9.57."]}, "run_times": {"this_property": ["r²SCAN single point with band energies, 10 runs (14 atoms, 256 k-points): from 9 s (bands at 60 k-points) to 34 s (bands at 957 k-points) on 16 vCPUs (AMD EPYC), summing to 3.7 min.", "BoltzTraP2, band interpolation and Boltzmann transport, 5 runs (14 atoms, 10 bands): from 9 s (60 irreducible k-points) to 34 s (1,914 irreducible k-points) on 4 vCPUs (Intel Xeon), summing to 75 s.", "Together these used 64 vCPU-minutes."]}}